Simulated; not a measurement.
{"formula": "NaFeP2O7", "space_group": "P2_1/c", "property": "magnetic ground state among collinear orders", "method": {"name": "r²SCAN+U (U = 2.5 eV on Fe)", "program": "dft", "known_error": "On oxides and halides with a U in our tests, it told rightly whether a magnet has a net moment or is an antiferromagnet in 158 of 184, missed measured ordered moments by 0.3 μB on average, and gave an order to 10 of 11 that really have none. Its competing phases and elements may have used any of our builds. Put on one zero, their energies agreed within 0.13 meV per atom in nine of ten, but about one magnetic run in fifty ended in another state."}, "notes": ["The moments are spins alone, and a site's is that within a sphere whose radius is about 0.4 of its atom's shortest bond.", "A label such as O1 counts that element's sites, in the structure's order.", "In our tests on oxides, the gap in r²SCAN with a U missed measured ones by 0.5 eV on average, and was about as often too wide as too narrow."], "caution": "Some of these results are doubtful; see the notes after them.", "values": {"magnetic_order": "antiferromagnetic", "kind_of_order_is_decided_in_this_method": true, "net_moment_μB_per_formula_unit": 0.0, "site_moments_μB": {"Fe": [4.05, -4.05], "O1": [0.06, -0.06], "O2": [0.05, -0.05], "O3": [0.06, -0.06], "O4": [0.06, -0.06], "O5": [0.06, -0.06], "O7": [0.06, -0.06]}, "list_of_orders": [{"order": "the ground state's order (spins opposed in none of the Fe–Fe pairs at 4.79 Å, none at 4.89 Å and all at 5.30 Å)", "energy_meV_per_magnetic_atom": -14.2}, {"order": "spins opposed in all of the Fe–Fe pairs at 4.79 Å, none at 4.89 Å and none at 5.30 Å", "energy_meV_per_magnetic_atom": -13.9}, {"order": "spins opposed in none of the Fe–Fe pairs at 4.79 Å, all at 4.89 Å and all at 5.30 Å", "energy_meV_per_magnetic_atom": -12.6}, {"order": "spins opposed in all of the Fe–Fe pairs at 4.79 Å, all at 4.89 Å and none at 5.30 Å", "energy_meV_per_magnetic_atom": -12.6}, {"order": "parallel spins", "energy_meV_per_magnetic_atom": 0}]}, "structure": {"cell": {"a": 7.348, "b": 7.889, "c": 9.612, "beta": 111.89}, "sites": [["Na", "4e", 0.2121, 0.0217, 0.2088], ["Fe", "4e", 0.2411, 0.0083, 0.7501], ["P", "4e", 0.173, 0.7124, 0.955], ["P", "4e", 0.4259, 0.2459, 0.0433], ["O", "4e", 0.0334, 0.5848, 0.8523], ["O", "4e", 0.1343, 0.6058, 0.3969], ["O", "4e", 0.1947, 0.7048, 0.118], ["O", "4e", 0.3118, 0.2176, 0.8774], ["O", "4e", 0.3179, 0.1338, 0.6065], ["O", "4e", 0.3763, 0.6541, 0.9402], ["O", "4e", 0.486, 0.0835, 0.1349]], "relaxed_in": "r²SCAN+U (U = 2.5 eV on Fe)", "starting_structure": "a measured one from the Crystallography Open Database"}, "ground_state": {"method": "r²SCAN+U", "program": "dft", "energy_above_hull_meV_per_atom": 0}, "notes_on_the_results": {"notes": ["By their coarse meshes of k-points, the list's energies can be several meV off.", "Spins are parallel out to 4.89 Å, and opposed in all of the Fe–Fe pairs at 5.30 Å and in all at 5.48 Å. The spins form alternating (010) layers, 3.9 Å apart.", "This is the lowest state found from 14 collinear starts. The list's distances and energies, per Fe, are from rougher runs with fewer k-points, on the structure relaxed from parallel spins. With the full k-points, and relaxed only where that promised a gain, this state lies 14.2 meV per Fe below parallel spins. Relaxing this order promised next to no gain, so its structure is the one to which the parallel start relaxed. The list leaves out further states, from −8.1 up."]}}